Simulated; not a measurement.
{"formula": "Hf2IrPd", "space_group": "C2/m", "property": "optical response and colour of a metal", "method": {"name": "r²SCAN", "program": "dft", "known_error": "In our tests on 21 metals, its reflectance near 633 nm missed the measured one by 4 percentage points in the median, but by 19 to 28 in copper, TiN and AuAl₂, and in an earlier test by 38 in VN."}, "notes": ["The spectrum is that of independent particles, without local fields or spin–orbit coupling. The free electrons' damping isn't calculated, but taken as 0.1 eV. The transitions between bands are smeared by 0.1 eV, and their lifetimes, which would smooth peaks and dips, are left out.", "A reflectance is a flat surface's at normal incidence, and the colour is that of its mirror reflection in daylight. They and ε are means over polarisations. The film is free-standing and has that mean ε, and the sunlight is AM1.5G. The sphere is far smaller than the wavelength, and a value for a range is a mean over photon energy.", "The lowest plasmon is taken as the first energy at which ε₁ rises through zero with an ε₂ under 2, or under 5 if that zero is sharp. The strongest peak of energy loss can lie far higher. Over 8 eV ε₁ often grazes zero, so the plasmon can be many eV wide, and another zero could have counted. Its energy hasn't been tested against measurement."], "caution": "The crystal's structure or ground state is in some doubt; see the notes after the results.", "structure": {"cell": {"a": 13.49, "b": 3.235, "c": 8.821, "beta": 130.72}, "sites": [["Hf", "4i", 0.1381, 0, 0.2557], ["Hf", "4i", 0.1465, 0, 0.7783], ["Ir", "4i", 0.409, 0, 0.0357], ["Pd", "4i", 0.4088, 0, 0.5327]], "relaxed_in": "r²SCAN", "starting_structure": "a guess, made by putting other elements into another crystal's structure, and relaxing or resizing it with learned potentials"}, "values": {"unscreened_plasma_energy_of_free_electrons_eV": 3.58, "least_unscreened_plasma_energy_over_polarisations_eV": 3.24, "polarisation_of_plasmon_and_onset": "in the direction in which the crystal conducts best", "lowest_plasmon_eV": 13.25, "interband_onset_eV": null, "reflectance_percent": {"450 nm": 47, "550 nm": 51, "633 nm": 51, "650 nm": 51}, "permittivity_at_633_nm": {"ε1": 2.6, "ε2": 19}, "interband_ε2": {"0.5 eV": 73, "0.75 eV": 40, "1 eV": 32, "1.25 eV": 27, "1.5 eV": 21, "2 eV": 19, "3 eV": 13, "5 eV": 13}, "colour_CIELAB": {"L*": 76, "a*": -1, "b*": 4, "C*": 4}, "sunlight_absorbed_by_an_opaque_piece_percent": 45, "daylight_through_a_10_nm_film_percent": 26, "width_of_hyperbolic_range_eV": 0.0, "absorption_of_a_small_sphere_in_water_um2_per_um3": {"400 to 700 nm": 15, "700 to 1350 nm": 5.8}, "mean_interband_ε2_from_800_to_2500_nm": 35}, "ground_state": {"method": "r²SCAN", "program": "dft", "energy_above_hull_meV_per_atom": 0, "magnetic_order": "none"}, "notes_on_the_results": {"notes": ["The free electrons' plasma energy is 3.58 eV (4.0 along b, 3.5 at 6° from c and 3.2 nearly perpendicular to the bc plane). The plasmon is given for light polarised in the direction in which the crystal conducts best. That polarisation's ε₁ first rises through zero at 3.11 eV, but with an ε₂ of 9.5 that is too damped to count as a plasmon. The lowest zero that is sharp, or has little loss, is the plasmon at 13.25 eV.", "Up to 8 eV, the mean ε₂ of the transitions between bands has a local peak of 14 at 5.2 eV. For light polarised in the direction in which the crystal conducts best, the ε₂ of the transitions between bands is already over 1 at 0.3 eV, the lowest energy that is looked at, so no onset is given. A clear window, in which it stays under 1 just above the plasmon, is looked for only where the plasmon lies under 5 eV.", "At 633 nm, by axis, ε is −5.2 + 24i along b, 3.1 + 13i at 3° from c and 9.9 + 19i nearly perpendicular to the bc plane. Depending on the polarisation, the reflectance runs from 43 to 61%, a contrast of 18 points.", "The absorption of a small sphere of it in water has no strong, clear peak between 0.5 and 5 eV, but rises to 36 μm² per μm³ by 5 eV. The sphere's plasmon needs ε₁ near −3.5 and a small ε₂.", "From 1.04 eV to 3.10 eV, ε₁ is negative for one polarisation and positive for another, and that is the widest of several such stretches. But to count as hyperbolic it has to be larger in size than ε₂ in both, and no such range is 0.05 eV wide. Within that stretch it comes nearest at 1.52 eV, where ε is −6.3 + 17i along c and 6.9 + 18i perpendicular to the bc plane.", "The remaining notes are on the crystal's structure and ground state.", "Learned potentials relaxed some other structures of this formula and put them higher, and DFT didn't calculate them, so one may still be lower."]}, "run_times": {"this_property": ["r²SCAN single point with independent-particle optics (8 atoms, 432 k-points, 216-point k-mesh for the optics, 172 bands, k·p interpolation between the k-points): 1.7 min on 4 vCPUs (AMD EPYC)."]}}